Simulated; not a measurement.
{"series": "Capture at the (-1/-2) level of Ga_Si in silicon, alone and with a neighbouring defect", "what_changes": "the neighbour", "about": "These values are gathered from the members' own records, and the series may have further members that aren't given here. A pair of members is compared in the methods that have both. The methods disagree on it if two put it in opposite orders, each by more than any stated margin, and it's otherwise too close to tell if one is within that margin. Signs are counted likewise. A percentage is null where the mean size is within the margin. Agreement between methods doesn't show that they're right.", "quantities": [{"quantity": "the level above the valence band, in eV", "methods_and_checks": ["DFT, in supercells of 120 to 224 sites, with the screened hybrid HSE06, r²SCAN with 1/ε∞ of exact exchange (DD-r²SCAN), the middle-range hybrid HISS and plain r²SCAN. Each has its own band edges and its own curves, along the line between the two charges' minima. A small v is a vacancy. HSE06's levels passed their lab check, missing 55 measured ones, mostly in Si, Ge and GaN, by 0.13 eV on average (10% of the gap), while HISS's and r²SCAN's failed it. HSE06's differences within a host missed by 0.14 eV, nearly their own mean size, its only three in oxides were about 0.4 eV too shallow, and no gate oxide or silicon nitride was checked."], "members": [{"member": "B_Si–Ga_Si", "note": "Its own record has further notes.", "HSE06": 0.42, "DD-r²SCAN": 0.44, "HISS": 0.62}, {"member": "Al_Si–Ga_Si", "note": "Its own record has further notes.", "HSE06": 0.96, "DD-r²SCAN": 0.94, "HISS": 1.18, "r²SCAN": 0.73}, {"member": "Ga_Si–Ga_Si", "note": "Its own record has further notes.", "HSE06": 0.91, "DD-r²SCAN": 0.88, "HISS": 1.11, "r²SCAN": 0.67}, {"member": "Ga_Si–In_Si", "note": "Its own record has further notes. It's outside the gap in r²SCAN.", "DD-r²SCAN": 1.08, "HISS": 1.3, "r²SCAN": 0.87}, {"member": "Au_Si–Ga_Si", "note": "It's outside the gap in r²SCAN.", "DD-r²SCAN": 1.11, "HISS": 1.31, "r²SCAN": 0.91}]}, {"quantity": "the mean of the two charges' relaxation energies, in eV", "methods_and_checks": ["DFT, in supercells of 120 to 224 sites, with the screened hybrid HSE06, r²SCAN with 1/ε∞ of exact exchange (DD-r²SCAN), the middle-range hybrid HISS and plain r²SCAN. Each has its own band edges and its own curves, along the line between the two charges' minima. A small v is a vacancy. These missed their lab check: 20 in HSE06, mostly in GaN, were too large by 0.17 eV on average (53% of their mean), as an offset and not a factor, though changes within a host were good to 28%."], "members": [{"member": "B_Si–Ga_Si", "note": "Its own record has further notes. HSE06's and DD-r²SCAN's rest on an extended curve.", "HSE06": 0.17, "DD-r²SCAN": 0.16, "HISS": 0.28}, {"member": "Al_Si–Ga_Si", "note": "Its own record has further notes.", "HISS": 0.24, "r²SCAN": 0.17}, {"member": "Ga_Si–Ga_Si", "note": "Its own record has further notes.", "HSE06": 0.22, "HISS": 0.26, "r²SCAN": 0.17}, {"member": "Ga_Si–In_Si", "note": "Its own record has further notes.", "HSE06": 0.18, "DD-r²SCAN": 0.17, "r²SCAN": 0.15}, {"member": "Au_Si–Ga_Si", "HSE06": 0.14, "DD-r²SCAN": 0.13, "HISS": 0.15, "r²SCAN": 0.1}]}, {"quantity": "the classical barrier to capturing an electron, in eV, where the level is in the gap and the curves give one under 2.5", "methods_and_checks": ["DFT, in supercells of 120 to 224 sites, with the screened hybrid HSE06, r²SCAN with 1/ε∞ of exact exchange (DD-r²SCAN), the middle-range hybrid HISS and plain r²SCAN. Each has its own band edges and its own curves, along the line between the two charges' minima. A small v is a vacancy. These missed their lab check: half of 16 in HSE06 were 0.12 to 2.3 eV where the measured activation energy is under 0.09, so a high one doesn't show that the real capture is slow."], "members": [{"member": "B_Si–Ga_Si", "note": "Its own record has further notes. HSE06's and DD-r²SCAN's rest on an extended curve."}, {"member": "Al_Si–Ga_Si", "note": "Its own record has further notes.", "HSE06": 0.0, "DD-r²SCAN": 0.0, "HISS": 0.0, "r²SCAN": 0.02}, {"member": "Ga_Si–Ga_Si", "note": "Its own record has further notes.", "HSE06": 0.0, "DD-r²SCAN": 0.0, "HISS": 0.0, "r²SCAN": 0.01}, {"member": "Ga_Si–In_Si", "note": "Its own record has further notes.", "HSE06": 0.03, "DD-r²SCAN": 0.02, "HISS": 0.01}, {"member": "Au_Si–Ga_Si", "HSE06": 0.02, "DD-r²SCAN": 0.02, "HISS": 0.0}]}, {"quantity": "the classical barrier to capturing a hole, in eV, where the level is in the gap and the curves give one under 2.5"}]}